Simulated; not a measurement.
{"formula": "Pd4Au4Bi", "space_group": "I4/mmm", "property": "Mössbauer parameters", "of": {"nucleus": "197Au"}, "method": {"name": "r²SCAN", "program": "dft", "known_error": "Those of linear gold(I) were 11 to 38% too small, and those of square-planar gold(III) up to 1.9 mm/s off, most of all where the measured one is near zero."}, "notes": ["Spin–orbit coupling is left out, which can move the gradients at and beside Au and Bi. In our tests it moved some heavy elements' by next to nothing, and Bi's in Bi₂Se₃ by over half."], "values": {"sites": {"Au": {"isomer_shift_mm_per_s": null, "quadrupole_splitting_mm_per_s": 0.95, "Vzz_1e21_V_per_m2": 8.92, "asymmetry": 0.13, "Vzz_axis": "at right angles to c (along its bonds to Au and Bi)"}}}, "structure": {"cell": {"a": 8.763, "c": 4.023}, "sites": [["Pd", "8h", 0.3313, 0.3313, 0], ["Au", "8i", 0.3357, 0, 0], ["Bi", "2a", 0, 0, 0]], "relaxed_in": "r²SCAN", "starting_structure": "a calculated one from the Alexandria database"}, "ground_state": {"method": "r²SCAN", "program": "dft", "energy_above_hull_meV_per_atom": 40, "magnetic_order": "none"}, "notes_on_the_results": {"notes": ["The parameters are for atoms at rest. Velocities are for the γ ray of 77.3 keV. The splitting has the sign of eQVzz, for the ground level's tabulated quadrupole moment Q of +547 mb (Stone, IAEA, INDC(NDS)-0833, 2021).", "At Au the isomer shift comes out as +0.17 mm/s.", "By Löwdin's projections in the DFT code, Au's d orbitals hold 9.74 electrons, and dxy + dx²−y² − (dxz + dyz)/2 − dz² is +0.02, with z along the axis of Vzz. These counts move charge from anions to cations, so they compare only between sites with like neighbours, and to about 0.03 electron. A positive imbalance makes Vzz more positive, but uneven p orbitals, which aren't counted, often outweigh it.", "The isomer shift is against a source in Pt, from the density at the nucleus by a straight line that is fitted to the measured shifts of 12 sites. It misses those by nearly a fifth of their range, so the shift isn't given as a value."]}, "run_times": {"this_property": ["r²SCAN single point with electric field gradients (9 atoms, 2,560 k-points): 3.1 min on 4 vCPUs (Intel Xeon).", "r²SCAN single point with electric field gradients on a coarser k-mesh as a check (9 atoms, 1,296 k-points): 95 s on 4 vCPUs (Intel Xeon).", "r²SCAN single point (9 atoms, 648 k-points): 28 s on 4 vCPUs (AMD EPYC).", "Together these used 20 vCPU-minutes."]}}